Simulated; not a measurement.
{"material": "amorphous Sb₁₃Te₄₉S₃₈", "nominal_atomic_percent": {"S": 38.0, "Sb": 13.0, "Te": 49.0}, "how_its_cells_were_made": "A learned potential (a NEP) cooled 6 melts of about 100 atoms (starting temperature 1200 K) at 0.7 K/ps, under 0.3 GPa, and another, PET-MAD, annealed them. VASP, in r²SCAN+rVV10 without spin, then relaxed each glass's atoms and volume at 0 K. The melts were cooled under a load, which was chosen to bring six trial glasses near their measured densities. So fast a quench leaves more disorder than a real glass has, and the composition may really crystallise or unmix.", "cell": "Number 6 of 6. One cell's values scatter about the glass's.", "atoms_in_the_cell": {"S": 39, "Sb": 14, "Te": 50}, "structure": {"method": "A learned potential's quench, last relaxed in r²SCAN+rVV10 by our DFT code.", "cubic_cell_side_angstrom": 14.848, "positions_angstrom": {"S": [[10.51, 12.26, 2.91], [7.63, 13.29, 9.66], [11.68, 8.64, 9.1], [14.79, 9.44, 4.55], [5.93, 2.89, 2.01], [9.07, 1.35, 6.09], [9.94, 6.83, 12.14], [10.95, 12.19, 9.56], [0.53, 2.89, 4.14], [1.62, 12.98, 4.68], [14.0, 2.12, 7.75], [2.21, 0.88, 9.16], [7.21, 10.7, 12.85], [2.3, 11.12, 0.87], [2.85, 4.68, 1.66], [13.88, 11.94, 2.27], [9.54, 3.44, 14.26], [5.83, 4.99, 8.56], [11.14, 12.58, 4.82], [13.89, 2.19, 11.33], [7.67, 2.07, 9.4], [5.79, 3.44, 0.03], [12.32, 5.98, 14.44], [10.98, 1.13, 9.39], [13.51, 2.15, 14.69], [5.59, 2.23, 6.28], [3.53, 6.13, 2.92], [5.26, 14.67, 11.55], [2.53, 1.51, 0.87], [13.54, 6.34, 11.14], [12.26, 12.56, 8.0], [12.7, 13.93, 12.43], [4.66, 5.7, 7.03], [10.36, 4.75, 9.22], [6.63, 13.47, 6.37], [8.67, 10.68, 7.22], [8.52, 7.55, 8.4], [11.17, 3.94, 1.95], [6.55, 5.34, 14.62]], "Sb": [[7.54, 3.36, 7.29], [3.57, 2.63, 2.86], [9.55, 9.92, 9.38], [11.71, 5.06, 12.23], [13.34, 0.5, 9.54], [0.32, 4.66, 10.45], [7.03, 0.62, 5.0], [14.53, 0.58, 13.18], [8.9, 13.15, 7.55], [10.72, 6.73, 7.76], [5.98, 0.22, 9.2], [8.47, 5.8, 10.45], [10.72, 1.43, 11.83], [10.07, 5.65, 0.56]], "Te": [[3.67, 2.88, 9.52], [10.77, 14.39, 14.74], [14.56, 4.49, 2.65], [1.81, 9.56, 9.82], [3.39, 12.92, 8.22], [14.02, 11.37, 12.96], [14.6, 6.54, 7.14], [6.92, 14.84, 13.47], [6.51, 10.32, 4.18], [12.77, 5.6, 4.53], [3.43, 10.29, 7.29], [4.75, 13.71, 3.06], [6.45, 8.92, 1.78], [5.59, 7.7, 5.91], [13.36, 8.97, 6.47], [9.78, 2.88, 3.66], [6.64, 6.3, 3.75], [1.9, 6.78, 9.11], [6.02, 11.31, 0.05], [11.77, 9.75, 12.67], [12.85, 0.92, 2.03], [1.04, 0.8, 7.06], [0.41, 7.75, 0.58], [11.7, 8.52, 2.0], [1.42, 12.57, 10.22], [10.03, 9.02, 4.11], [3.38, 10.5, 13.61], [0.09, 13.94, 1.59], [5.59, 10.59, 11.04], [9.27, 13.78, 12.33], [8.55, 0.44, 1.28], [3.95, 6.55, 11.76], [8.37, 3.14, 12.1], [3.38, 2.43, 12.19], [9.31, 6.35, 4.46], [14.36, 12.01, 4.78], [2.49, 8.93, 1.9], [2.07, 4.09, 5.85], [11.71, 3.39, 5.65], [8.14, 12.92, 2.78], [3.75, 11.24, 4.44], [14.31, 11.25, 8.57], [10.25, 9.95, 0.06], [4.82, 7.06, 14.34], [1.81, 6.58, 4.79], [12.57, 14.61, 4.86], [4.0, 14.47, 0.54], [5.82, 8.0, 10.23], [1.64, 4.54, 12.95], [0.83, 9.01, 12.89]]}}, "density": {"method": "The volume that VASP's r²SCAN+rVV10 gave after the learned potential's quench.", "known_error": "It was about 4% under the measured density in 32 chalcogenide glasses and films.", "g_per_cm3": 4.74}, "thermal_conductivity": {"method": "Calculated by the harmonic theory of Allen and Feldman, in r²SCAN+rVV10 without spin, by our plane-wave PAW DFT code. That relaxed the cell's atoms again at its volume, to 0.003 eV/Å, and found its force constants by perturbation theory, at 300 eV and Γ. They were interpolated to 4×4×4 wavevectors. The long-ranged forces of the Born charges are left out in this cell, where the filled and empty levels at that k-point, which may be a defect's, lie within 0.5 eV, and the levels there are smeared by 0.05 eV. A mode's diffusivity sums its couplings to the others by the heat flux, and we gave that sum's delta function a Gaussian's standard deviation of 0.34 meV, which is four spacings of the lower half of the modes. The modes have Bose–Einstein statistics, and the structure is frozen at every temperature. Anharmonicity, the long free paths of sound waves, any electrons' heat and a film's interfaces are left out.", "known_error": "It usually reads low, and it failed its check on changes. For about 35 chalcogenide glasses and films at room temperature, it gave a median of about 0.75 of the measured value, and 0.6 to 1.15 for eight in ten. Most bulk selenides read about 0.7, as did Ge₂Sb₂Te₅, the best-measured film, while one laboratory's films and two Te-rich glasses mostly read high. It followed the changes among bulk Ge–Ga–Se glasses, but among like tellurides it did worse than assuming none. Other temperatures are unchecked, and many such glasses soften or crystallise below 600 K.", "cautions": ["Some of these results are doubtful; see the notes after them."], "at_300_k_w_per_m_k": 0.145, "along_x_y_and_z_at_300_k_w_per_m_k": [0.14, 0.148, 0.146], "by_temperature_w_per_m_k": {"100 K": 0.134, "150 K": 0.14, "200 K": 0.143, "250 K": 0.144, "300 K": 0.145, "400 K": 0.145, "500 K": 0.146, "600 K": 0.146}, "notes_on_the_results": {"cautions": ["In this cell, some interpolated modes away from Γ are imaginary, and are left out."]}}, "run_times": ["r²SCAN+rVV10 relaxation, perturbation theory and Allen–Feldman sums in our DFT code (103 atoms): 979 s on 16 vCPUs (AMD EPYC)."]}